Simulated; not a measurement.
{"formula": "AsI3", "space_group": "P-31m", "property": "orbital make-up of the electronic states", "method": {"name": "r²SCAN+rVV10, with Löwdin's projections of the states", "program": "our DFT code", "known_error": "In our tests on 61 crystals, our DFT code and VASP agreed within 0.05 eV on a centre and 1 point on a share nine times in ten, but another choice of orbitals often changes a share by 10 to 60% of itself, and typically moves a centre by 0.1 eV, or by 0.3 for an early metal's d and 0.7 for a metal's p."}, "notes": ["Our DFT code projects the states on free atoms' orbitals, made orthogonal by Löwdin's method, and our own script averages over energy, so counts and shares are approximate.", "A shell's centre is the mean energy of the middle 80% of its filled states, over all its element's atoms, and its marks are the means around their 10% and 90% points. Its count includes its share of the bonds, so a formally empty shell has one too.", "Energies are from the valence-band top, and states are counted down to −17 eV. A shell may have gaps between its marks, so its centre is a mean and needn't be a level. Weight in a distant band can pull a mark far out, and the centre too.", "The shares of the highest filled and the lowest empty state are means over any states that are degenerate with them. Those within 0.3 eV can differ, since a flatter band nearby can outweigh that state.", "The rest of the states lies in shells that aren't named, such as most elements' outer s, or in no orbital, as between the atoms.", "These states are calculated without spin–orbit coupling, which would split I 5p.", "The remaining notes are on the crystal's structure and ground state.", "The gap of a halide in r²SCAN+rVV10 is typically 25 to 35% too narrow, by our tests.", "With spin–orbit coupling a gap in r²SCAN+rVV10 is usually too narrow, so it needn't be nearer the real one than the gap without."], "values": {"filled_shells": {"As 4s": {"electrons_per_atom": 2.0, "centre_eV": -9.96, "lower_mark_eV": -13.5, "upper_mark_eV": -2.0}, "As 4p": {"electrons_per_atom": 2.7, "centre_eV": null, "lower_mark_eV": null, "upper_mark_eV": -2.4}, "I 5p": {"electrons_per_atom": 5.1, "centre_eV": -1.59, "lower_mark_eV": -3.9, "upper_mark_eV": -0.3}}, "shares_within_0.3_eV_of_the_valence_band_top_percent": {"I 5p": 92, "As 4s": 7, "the rest": 1}, "shares_within_0.3_eV_of_the_conduction_band_bottom_percent": {"As 4p": 54, "I 5p": 40, "the rest": 6}, "shares_of_the_highest_filled_state_percent": {"I 5p": 87, "As 4s": 13, "the rest": 1}, "shares_of_the_lowest_empty_state_percent": {"As 4p": 59, "I 5p": 29, "the rest": 12}}, "structure": {"cell": {"a": 7.09, "c": 6.849}, "sites": [["As", "2c", "1/3", "2/3", 0], ["I", "6k", 0.3428, 0, 0.2434]], "relaxed_in": "r²SCAN+rVV10", "starting_structure": "a calculated one from the Alexandria database"}, "ground_state": {"method": "r²SCAN+rVV10", "program": "our DFT code", "energy_above_hull_meV_per_atom": 10, "magnetic_order": "none"}, "notes_on_the_results": {"notes": ["Part of As 4p lies far down, among the s bands, which pull its lower mark down to −9.7 eV, and can pull its centre too, which comes out at −3.96 eV, so neither is given as a value.", "The remaining notes are on the crystal's structure and ground state.", "The crystal lies 10 meV per atom above another structure of this formula, a measured one (COD 9008097) in space group R-3, made of separate AsI₃ molecules."]}, "run_times": {"this_property": ["Our DFT code, r²SCAN+rVV10 single point with density of states (8 atoms, 4×4×4 k-mesh, 648-point k-mesh for the density of states): 16 s on 16 vCPUs (Intel Xeon)."]}}